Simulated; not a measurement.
{"formula": "Ag2InGaTe2Se2", "space_group": "C2", "property": "surface energy and band edges", "of": {"face": "(1 1 -1)", "terminations": ["Ag, with Se at 0.85 Å beneath it as cut", "Te, with In at 0.62 Å beneath it as cut"]}, "method": {"name": "r²SCAN+rVV10 on a slab, with HSE06 for the band edges that are marked so", "program": "dft", "known_error": "In our tests on ten faces, ionisation energies were on average 0.4 eV off in HSE06 and 0.8 in r²SCAN, and up to 1.1 and 1.7 too low (MgO), and seven faces' affinities 0.3 and 0.4 eV off on average, and up to 0.9 and 1.2; the surface energy is untested."}, "notes": ["The cut breaks 4.7 Ag–Te (2.76 to 2.77 Å), 2.4 Ag–Se (2.69 Å) and 2.4 In–Se (2.62 Å) bonds per nm², for the two new faces together.", "The slab's two sides differ, so its energy and stress are their means, and any pair of numbers is in the order of the terminations.", "The slab is bare and stoichiometric. A learned potential (PET-OMat) chose its cut and starting positions, from which r²SCAN+rVV10 relaxed it, with its middle held. A reconstruction may have been missed.", "The remaining notes are on the crystal's structure and ground state.", "r²SCAN+rVV10 puts Cu's and Ag's filled d levels too high, so such a compound's gap is typically 0.6 to 1.1 eV too narrow, and can close.", "With spin–orbit coupling a gap in r²SCAN+rVV10 is usually too narrow, so it needn't be nearer the real one than the gap without."], "caution": "Some of these results are doubtful; see the notes after them.", "structure": {"cell": {"a": 8.83, "b": 11.851, "c": 6.151, "beta": 134.28}, "sites": [["Ag", "2a", 0, 0, 0], ["Ag", "2b", 0, 0.7795, 0.5], ["In", "2a", 0, 0.5123, 0], ["Ga", "2b", 0, 0.2735, 0.5], ["Te", "4c", 0.2356, 0.1477, 0.4864], ["Se", "4c", 0.225, 0.3864, 0.9617]], "relaxed_in": "r²SCAN+rVV10", "starting_structure": "a calculated one from the Materials Project", "slab": {"atoms": 32, "thickness_A": 21.8, "surface_cell": {"a": 6.32, "b": 7.38, "gamma": 64.7}}}, "values": {"mean_surface_energy_J_per_m2": 0.44, "ionisation_energy_eV": [5.35, 5.4], "electron_affinity_eV": [4.7, 4.75], "ionisation_energy_hse06_eV": [5.62, 5.7], "electron_affinity_hse06_eV": [4.47, 4.55], "mean_tensile_surface_stress_averaged_over_directions_N_per_m": 0.0, "outer_atoms_move_out_from_slab_middle_A": [{"Ag": -1.08}, {"Te": 0.02}]}, "ground_state": {"method": "r²SCAN+rVV10", "program": "dft", "energy_above_hull_meV_per_atom": 24, "magnetic_order": "none"}, "notes_on_the_results": {"notes": ["Relaxing forms new Ag–Ag bonds of 2.88 Å.", "It moves Ag atoms by up to 1.2 Å, so the values are of a face that has rearranged, and may no longer end as it was cut.", "The values leave out spin–orbit coupling, which takes the crystal's gap from 0.65 to 0.51 eV, and can move both band edges.", "Another cut of this face gives 0.45 J/m², as the mean of its two sides."]}, "run_times": {"this_property": ["The learned potential PET-OMat, first guess at the structure, which DFT may not use (8 atoms): 6 s on 4 vCPUs (Intel Xeon).", "The learned potential PET-OMat, screening and relaxations of candidate slabs, 3 runs (at most 128 atoms): from 30 s (1 face) to 5.4 min (14 faces) on 16 vCPUs (AMD EPYC), summing to 7.0 min.", "r²SCAN+rVV10 single point, 12 runs: from 20 s (8 atoms, 128 k-points) to 5.8 min (32 atoms, 20 k-points, cell with vacuum) on 4 vCPUs, summing to 24 min.", "r²SCAN+rVV10 single point, 2 runs (32 atoms, 20 k-points, cell with vacuum): 43 to 49 s each on 16 vCPUs (AMD EPYC).", "r²SCAN+rVV10 relaxation in a fixed cell, 2 runs (24 atoms, cell with vacuum, 7 steps): 86 s (9 k-points) and 1.8 min (12 k-points) on 4 vCPUs.", "r²SCAN+rVV10 relaxation in a fixed cell, 2 runs (12 k-points, cell with vacuum): 5 s (24 atoms, 6 steps) and 6 s (32 atoms, 7 steps) on one H100 GPU.", "r²SCAN+rVV10 relaxation in a fixed cell, 2 runs (24 atoms, 12 k-points, cell with vacuum, 6 steps): 54 to 64 s each on 16 vCPUs.", "r²SCAN+rVV10 single point with band energies (32 atoms, 20 k-points, bands at 20 k-points, cell with vacuum): 55 s on 16 vCPUs (AMD EPYC).", "r²SCAN+rVV10 single point with band energies (8 atoms, 75 k-points, bands at 1 k-point): 7 s on 4 vCPUs (AMD EPYC 9R45).", "HSE06 single point with band energies (8 atoms, 75 k-points, bands at 3 k-points): 24 s on 16 vCPUs (AMD EPYC).", "r²SCAN+rVV10 single point, 9 runs (cell with vacuum): from 14 s (24 atoms, 9 k-points) to 89 s (40 atoms, 16 k-points) on 16 vCPUs, summing to 5.2 min.", "HSE06 single point, 5 runs (24 atoms, 9 k-points, cell with vacuum): 48 s to 3.5 min each on 16 vCPUs, summing to 8.8 min.", "r²SCAN+rVV10 relaxation in a fixed cell, 4 runs (cell with vacuum): from 36 s (32 atoms, 12 k-points, 5 steps) to 93 s (32 atoms, 12 k-points, 6 steps) on 16 vCPUs, summing to 4.5 min.", "r²SCAN+rVV10 single point with band energies, 4 runs (bands at 20 k-points, cell with vacuum): from 75 s (32 atoms, 20 k-points) to 2.4 min (40 atoms, 16 k-points) on 16 vCPUs, summing to 7.5 min.", "Together these used 12 vCPU-hours and 11 s of an H100.", "These runs were for 5 cuts of its faces together."]}}